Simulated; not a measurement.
{"formula": "PtCu2AuZn4", "space_group": "Pmm2", "property": "Mössbauer parameters", "of": {"nucleus": "197Au"}, "method": {"name": "r²SCAN", "program": "dft", "known_error": "Those of linear gold(I) were 11 to 38% too small, and those of square-planar gold(III) up to 1.9 mm/s off, most of all where the measured one is near zero."}, "notes": ["Spin–orbit coupling is left out, which can move the gradients at and beside Pt and Au. In our tests it moved some heavy elements' by next to nothing, and Bi's in Bi₂Se₃ by over half.", "The line was fitted to shifts from −1.47 to +2.45 mm/s, so one outside that range may be further off."], "structure": {"cell": {"a": 4.383, "b": 5.474, "c": 4.584}, "sites": [["Pt", "1a", 0, 0, 0], ["Cu", "1b", 0, 0.5, -0.0018], ["Cu", "1c", 0.5, 0, 0.6371], ["Au", "1d", 0.5, 0.5, 0.6285], ["Zn", "2g", 0, 0.2425, 0.4986], ["Zn", "2h", 0.5, 0.2454, 0.128]], "relaxed_in": "r²SCAN", "starting_structure": "a calculated one from the Open Quantum Materials Database"}, "values": {"sites": {"Au": {"isomer_shift_mm_per_s": null, "quadrupole_splitting_mm_per_s": -0.13}}}, "ground_state": {"method": "r²SCAN", "program": "dft", "energy_above_hull_meV_per_atom": 5, "magnetic_order": "none"}, "notes_on_the_results": {"notes": ["The parameters are for atoms at rest. Velocities are for the γ ray of 77.3 keV. The splitting has the sign of eQVzz, for the ground level's tabulated quadrupole moment Q of +547 mb (Stone, IAEA, INDC(NDS)-0833, 2021).", "At Au the isomer shift comes out as +3.29 mm/s.", "At Au, a coarser mesh of k-points changes the quadrupole splitting by 0.04 mm/s.", "So its gradient, in 10²¹ V/m², isn't given as a value: Vzz = −1.21 along b (towards a neighbouring Cu) and η = 0.37.", "By Löwdin's projections in the DFT code, Au's d orbitals hold 9.76 electrons, and dxy + dx²−y² − (dxz + dyz)/2 − dz² is 0.00, with z along the axis of Vzz. These counts move charge from anions to cations, so they compare only between sites with like neighbours, and to about 0.03 electron. A positive imbalance makes Vzz more positive, but uneven p orbitals, which aren't counted, often outweigh it.", "The isomer shift is against a source in Pt, from the density at the nucleus by a straight line that is fitted to the measured shifts of 12 sites. It misses those by nearly a fifth of their range, so the shift isn't given as a value."]}, "run_times": {"this_property": ["r²SCAN single point with electric field gradients (8 atoms, 3,600 k-points): 3.0 min on 4 vCPUs (Intel Xeon).", "r²SCAN single point with electric field gradients on a coarser k-mesh as a check (8 atoms, 1,760 k-points): 1.7 min on 4 vCPUs (Intel Xeon).", "r²SCAN single point (8 atoms, 768 k-points): 61 s on 4 vCPUs (AMD EPYC).", "Together these used 23 vCPU-minutes."]}}